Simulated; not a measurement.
{"formula": "La2Zn7Ga", "space_group": "P-4m2", "property": "plasma frequency and Fermi velocity", "method": {"name": "r²SCAN", "program": "The DFT code and BoltzTraP2 26.3.1", "known_error": "In our tests on 28 metals, its plasma frequencies missed the measured ones by 13% in the median and were mostly too high, most of all in the magnets Fe and FeSn, at 1.7 and 2.6 times the measured."}, "notes": ["BoltzTraP2 interpolated the bands from 660 irreducible k-points. The sums over the Fermi surface are at 300 K, without spin–orbit coupling. The plasma frequency is Drude's, unscreened. All electrons are taken to have one mean free path λ, which isn't calculated. Correlations that make electrons heavier are left out."], "values": {"plasma_frequency_eV": 4.41, "rms_fermi_velocity_1e5_m_per_s": 5.09, "resistivity_times_mean_free_path_1e-16_ohm_m2": 14.0, "lowest_plasma_frequency_eV": 3.44, "highest_plasma_frequency_eV": 4.82, "resistivity_times_mean_free_path_along_best_axis_1e-16_ohm_m2": 12.0, "resistivity_times_mean_free_path_along_worst_axis_1e-16_ohm_m2": 21.0}, "structure": {"cell": {"a": 4.323, "c": 10.376}, "sites": [["La", "2g", 0, 0.5, 0.2494], ["Zn", "1a", 0, 0, 0], ["Zn", "1b", 0.5, 0.5, 0], ["Zn", "1c", 0.5, 0.5, 0.5], ["Zn", "2g", 0, 0.5, 0.6321], ["Zn", "2g", 0, 0.5, 0.8716], ["Ga", "1d", 0, 0, 0.5]], "relaxed_in": "r²SCAN", "starting_structure": "a calculated one from the Alexandria database"}, "ground_state": {"method": "r²SCAN", "program": "dft", "energy_above_hull_meV_per_atom": 14, "magnetic_order": "none"}, "notes_on_the_results": {"notes": ["The plasma frequency is 4.82 eV in the ab plane and 3.44 along c, with a root mean square of 4.41. On their own k-mesh, these sums have 0.56 states per eV and atom at the Fermi level.", "The resistivity times λ is 12.0 × 10⁻¹⁶ Ω m² in the ab plane and 21.0 along c, with a harmonic mean of 14.0."]}, "run_times": {"this_property": ["r²SCAN single point with band energies (10 atoms, 256 k-points, bands at 50 k-points): 27 s on 4 vCPUs (AMD EPYC).", "r²SCAN single point with band energies, 6 runs (10 atoms, 256 k-points): from 15 s (bands at 115 k-points) to 34 s (bands at 320 k-points) on 16 vCPUs (AMD EPYC), summing to 2.7 min.", "BoltzTraP2, band interpolation and Boltzmann transport, 4 runs (10 atoms, 6 bands): from 5 s (50 irreducible k-points) to 7 s (660 irreducible k-points) on 4 vCPUs (AMD EPYC), summing to 23 s.", "Together these used 47 vCPU-minutes."]}}